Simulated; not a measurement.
{"formula": "ScHf3Ir4", "space_group": "Pmmm", "property": "Bader charges", "method": {"name": "r²SCAN, with Bader's analysis of the density", "program": "our DFT code", "known_error": "In our tests on over 100 crystals, our DFT code's and VASP's mean charges of an element differed by 0.01 e in the median, and by about 0.3 e at most, in perchlorates, where our DFT code's match a calculation with all the electrons."}, "notes": ["A Bader charge is not an oxidation state: in a salt it's usually smaller, and in an alloy it also counts how the atoms share the space.", "Our own script averages the atoms' charges, and gives any maximum of the density on a bond between two like atoms of a non-metal or metalloid to those atoms.", "Electrons between the atoms, as in an electride, count as an atom's unless the density has a maximum there.", "The values leave out spin–orbit coupling."], "structure": {"cell": {"a": 3.552, "b": 4.397, "c": 8.786}, "sites": [["Sc", "1a", 0, 0, 0], ["Hf", "1c", 0, 0, 0.5], ["Hf", "2r", 0, 0.5, 0.2467], ["Ir", "1f", 0.5, 0.5, 0], ["Ir", "1h", 0.5, 0.5, 0.5], ["Ir", "2s", 0.5, 0, 0.2524]], "relaxed_in": "r²SCAN", "starting_structure": "a calculated one from the Alexandria database"}, "values": {"mean_charges_e": {"Sc": 1.62, "Hf": 1.76, "Ir": -1.72}, "mean_basin_volumes_Å3": {"Sc": 9.6, "Hf": 12.3, "Ir": 22.7}}, "ground_state": {"method": "r²SCAN", "program": "our DFT code", "energy_above_hull_meV_per_atom": 68, "magnetic_order": "none"}, "run_times": {"this_property": ["Our DFT code, r²SCAN single point with Bader charges (8 atoms, 640 k-points): 57 s on 4 vCPUs (Intel Xeon)."]}}